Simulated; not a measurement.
{"formula": "Ba2SrTi2O7", "space_group": "I4/mmm", "property": "orbital make-up of the electronic states", "method": {"name": "r²SCAN, with Löwdin's projections of the states", "program": "our DFT code", "known_error": "In our tests on 61 crystals, our DFT code and VASP agreed within 0.05 eV on a centre and 1 point on a share nine times in ten, but another choice of orbitals often changes a share by 10 to 60% of itself, and typically moves a centre by 0.1 eV, or by 0.3 for an early metal's d and 0.7 for a metal's p."}, "notes": ["Our DFT code projects the states on free atoms' orbitals, made orthogonal by Löwdin's method, and our own script averages over energy, so counts and shares are approximate.", "A shell's centre is the mean energy of the middle 80% of its filled states, over all its element's atoms, and its marks are the means around their 10% and 90% points. Its count includes its share of the bonds, so a formally empty shell has one too.", "What a shell has below the lowest energy that is counted, as in the 2s bands of N, O and F, is left out, so its count can be short.", "Energies are from the valence-band top, and states are counted down to −12 eV, or −17 for Ba 5p. A shell may have gaps between its marks, so its centre is a mean and needn't be a level. Weight in a distant band can pull a mark far out, and the centre too.", "The shares of the highest filled and the lowest empty state are means over any states that are degenerate with them. Those within 0.3 eV can differ, since a flatter band nearby can outweigh that state.", "The rest of the states lies in shells that aren't named, such as most elements' outer s, or in no orbital, as between the atoms. Most metals' empty p shells aren't projected on, so their neighbours' counts and shares take in part of that weight.", "The empty d shells of Ba and Sr are projected on for the shares, and not for the counts.", "The d shells of Ba and Sr are wide enough to take in part of the neighbours' states, so their weight in the filled states can be too high.", "These states are calculated without spin–orbit coupling, which would split Ba 5p.", "The remaining notes are on the crystal's structure and ground state.", "The gap in r²SCAN is typically 20 to 30% too narrow, by our tests."], "values": {"filled_shells": {"Ba 5p": {"electrons_per_atom": 5.9, "centre_eV": -10.58, "lower_mark_eV": -10.9, "upper_mark_eV": -9.3}, "Ti 3d": {"electrons_per_atom": 2.0, "centre_eV": -2.95, "lower_mark_eV": -4.0, "upper_mark_eV": -1.5}, "O 2p": {"electrons_per_atom": 5.1, "centre_eV": -1.87, "lower_mark_eV": -3.7, "upper_mark_eV": -0.4}}, "shares_within_0.3_eV_of_the_valence_band_top_percent": {"O 2p": 95, "Ba 5d": 2, "Sr 4d": 1, "Ti 3d": 1, "the rest": 2}, "shares_within_0.3_eV_of_the_conduction_band_bottom_percent": {"Ti 3d": 94, "O 2p": 3, "Ba 5d": 2, "Sr 4d": 1, "the rest": 1}, "shares_of_the_highest_filled_state_percent": {"O 2p": 96, "Sr 4d": 1, "Ba 5d": 1, "the rest": 2}, "shares_of_the_lowest_empty_state_percent": {"Ti 3d": 96, "Sr 4d": 2, "Ba 5d": 2}}, "structure": {"cell": {"a": 3.965, "c": 21.178}, "sites": [["Ba", "4e", 0, 0, 0.1826], ["Sr", "2a", 0, 0, 0], ["Ti", "4e", 0, 0, 0.4075], ["O", "2b", 0, 0, 0.5], ["O", "4e", 0, 0, 0.3149], ["O", "8g", 0, 0.5, 0.0908]], "relaxed_in": "r²SCAN", "starting_structure": "a calculated one, made by putting other elements into a structure from the Materials Project or the Crystallography Open Database and relaxing it with the learned potential PET-OMat"}, "ground_state": {"method": "r²SCAN", "program": "our DFT code", "energy_above_hull_meV_per_atom": 10, "magnetic_order": "none"}, "notes_on_the_results": {"notes": ["The highest energy at which Ba 5p holds most of the states is −10.20 eV, and the next band begins 5.75 eV above that."]}, "run_times": {"this_property": ["Our DFT code, r²SCAN single point with density of states, 2 runs (12 atoms, 7×7×7 k-mesh, 14×14×14 k-mesh for the density of states): 17 to 23 s each on 16 vCPUs (AMD EPYC).", "Of these, the runs added for the analysis of the shells (methods run: r²SCAN) used 4.5 vCPU-minutes.", "Of these, the runs added for the analysis of the band edges (methods run: r²SCAN) used 6.1 vCPU-minutes.", "A calculation may also rest on runs that weren't added for it."]}}